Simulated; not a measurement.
{"formula": "NbVO4", "space_group": "I4_1md", "property": "a calculation that gave no result", "of": {"calculation": "piezoelectricity"}, "method": {"name": "piezoelectricity, for the crystal as relaxed in r²SCAN+U (U = 1 eV on V)", "program": "dft"}, "notes": ["The remaining notes are on the crystal's structure and ground state.", "In our tests on oxides, the gap in r²SCAN with a U missed measured ones by 0.5 eV on average, and was about as often too wide as too narrow.", "r²SCAN+U can choose the wrong magnetic order, or give one to a crystal that really has none."], "caution": "The crystal's structure or ground state is in some doubt; see the notes after the results.", "structure": {"cell": {"a": 6.623, "c": 6.069}, "sites": [["Nb", "4a", 0, 0, 0], ["V", "4a", 0, 0, 0.4876], ["O", "8b", 0, 0.2984, 0.4789], ["O", "8b", 0, 0.3019, 0.99]], "relaxed_in": "r²SCAN+U (U = 1 eV on V)", "starting_structure": "a guess, made by putting other elements into another crystal's structure, and relaxing or resizing it with learned potentials"}, "ground_state": {"method": "r²SCAN+U", "program": "dft", "energy_above_hull_meV_per_atom": 5, "magnetic_order": "ferromagnetic"}, "notes_on_the_results": {"notes": ["Under a small strain the magnetic atoms' orbitals changed their filling, so the response couldn't be followed.", "Perturbation theory here doesn't take r²SCAN+U with spin, so this calculation relaxes the crystal again and works in PBEsol, with its own U on most open d or f shells.", "The remaining notes are on the crystal's structure and ground state.", "The crystal lies 5 meV per atom above another structure of this formula, one from OQMD in space group C2/m."]}, "run_times": {"this_calculation": ["PBEsol+U single point, 5 runs (12 atoms, spin-polarised): from 6 s (45 k-points, light settings) to 43 s (7×7×7 k-mesh) on 4 vCPUs (Intel Xeon), summing to 94 s.", "PBEsol+U search for the lowest filling of the orbitals, 2 runs (12 atoms, 3×3×3 k-mesh, spin-polarised, light settings): 7 to 53 s each on 4 vCPUs (Intel Xeon).", "PBEsol+U relaxation (12 atoms, 4×4×4 k-mesh, spin-polarised, 7 steps): 68 s on 4 vCPUs (Intel Xeon).", "PBEsol+U single point with band energies, 3 runs (12 atoms, 7×7×7 k-mesh, spin-polarised): from 64 s (bands at 57 k-points) to 73 s (bands at 68 k-points) on 4 vCPUs (Intel Xeon), summing to 3.5 min.", "PBEsol+U DFPT Γ-point phonons, permittivity and Born charges with their ground state (12 atoms, 192 k-points, 384-point k-mesh for the field's response in a reduced basis, spin-polarised): 7.0 min on 16 vCPUs (Intel Xeon).", "PBEsol+U single point with Berry-phase polarisation, 2 runs (12 atoms, 6×6×6 k-mesh, spin-polarised): 73 s to 2.4 min each on 4 vCPUs (Intel Xeon).", "Together these used 2.6 vCPU-hours."]}}